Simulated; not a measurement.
{"material": "amorphous Zr₅₁Al₃₇La₁₂ oxide", "nominal_atomic_percent": {"Al": 13.43, "La": 4.36, "O": 63.7, "Zr": 18.51}, "how_its_cells_were_made": "The learned potential PET-MAD-S 1.6 cooled 6 melts of about 101 atoms (starting temperature 3700 to 4300 K) at 82 to 94 K/ps, with its pressure corrected to DFT's, to 45% of their starting temperature, and then to 300 K in a few ps. VASP, in r²SCAN+rVV10 without spin, then relaxed each glass's atoms and volume at 0 K. Springs kept the hot anions from pairing. So fast a quench leaves more disorder than a real glass has, and the composition may really crystallise or unmix.", "cell": "Number 6 of 6. One cell's values scatter about the glass's.", "atoms_in_the_cell": {"Al": 14, "La": 4, "O": 65, "Zr": 19}, "structure": {"method": "A learned potential's quench, last relaxed in r²SCAN+rVV10 by our DFT code.", "cubic_cell_side_angstrom": 10.7, "positions_angstrom": {"Al": [[9.63, 5.42, 7.75], [9.2, 6.21, 0.12], [0.9, 5.86, 5.58], [6.55, 10.7, 10.23], [1.54, 3.8, 7.81], [5.9, 4.17, 3.24], [4.21, 9.51, 0.99], [7.53, 6.14, 2.42], [7.77, 1.31, 7.9], [9.51, 3.13, 9.23], [9.74, 2.48, 1.72], [1.0, 4.39, 0.12], [3.92, 0.37, 3.54], [8.51, 8.83, 8.62]], "La": [[6.2, 6.81, 6.64], [3.81, 2.47, 1.03], [0.61, 0.41, 9.99], [6.13, 7.13, 10.46]], "O": [[0.28, 1.19, 1.68], [4.39, 7.15, 8.47], [5.66, 5.78, 2.37], [1.7, 7.82, 8.97], [6.13, 2.86, 1.97], [9.32, 5.09, 9.44], [0.71, 2.26, 4.6], [1.91, 10.31, 8.08], [2.27, 10.0, 3.53], [2.72, 8.45, 6.59], [0.92, 7.59, 5.05], [8.73, 2.64, 0.29], [1.4, 2.06, 7.38], [4.4, 8.2, 2.11], [7.33, 6.84, 4.2], [4.47, 9.7, 4.58], [7.64, 5.43, 0.63], [1.85, 7.2, 2.34], [7.08, 7.78, 8.45], [8.2, 5.55, 6.76], [6.07, 1.68, 7.27], [7.74, 4.49, 3.1], [0.07, 9.09, 0.8], [5.93, 1.62, 10.39], [9.89, 9.59, 3.35], [10.2, 9.38, 8.74], [0.22, 6.44, 7.19], [2.41, 4.44, 1.22], [9.28, 6.8, 2.12], [7.05, 7.88, 1.83], [7.69, 3.0, 8.72], [1.94, 5.26, 3.89], [6.63, 8.91, 5.67], [10.58, 4.02, 1.83], [10.19, 5.31, 4.58], [2.94, 1.35, 9.86], [7.56, 10.45, 8.82], [10.39, 3.82, 7.59], [5.59, 1.19, 4.18], [4.68, 0.22, 1.92], [2.8, 1.71, 3.19], [4.48, 10.37, 7.48], [1.94, 4.55, 6.23], [5.28, 9.45, 10.26], [9.56, 1.46, 8.3], [3.53, 3.41, 8.12], [8.71, 2.82, 5.75], [8.66, 7.88, 10.38], [6.1, 4.25, 5.1], [7.65, 10.49, 0.92], [0.3, 6.08, 0.42], [9.15, 8.45, 6.77], [8.71, 1.72, 2.96], [5.49, 4.95, 7.93], [4.29, 7.0, 4.41], [3.49, 6.6, 0.22], [2.75, 9.45, 0.02], [10.58, 10.6, 5.6], [0.39, 2.91, 10.07], [1.81, 4.87, 9.22], [3.74, 2.3, 5.84], [7.33, 9.84, 3.48], [5.04, 4.39, 10.53], [7.94, 0.4, 6.22], [4.09, 4.03, 3.27]], "Zr": [[3.58, 5.93, 2.29], [3.17, 1.29, 7.92], [5.92, 8.19, 3.59], [3.8, 5.28, 9.21], [1.54, 7.8, 0.31], [2.54, 3.31, 4.5], [6.95, 1.01, 2.57], [10.3, 1.81, 6.37], [8.74, 9.53, 5.18], [2.76, 8.28, 4.59], [8.34, 4.57, 5.01], [5.81, 0.04, 5.9], [0.62, 8.52, 7.28], [0.31, 5.76, 2.7], [5.26, 3.4, 6.75], [3.46, 8.93, 8.59], [0.64, 0.45, 3.5], [8.89, 8.95, 1.65], [6.89, 3.42, 10.56]]}}, "density": {"method": "The volume that VASP's r²SCAN+rVV10 gave after the learned potential's quench.", "known_error": "It was 4% from the measured density (root mean square) in 45 oxide glasses and dense films.", "g_per_cm3": 5.02}, "thermal_conductivity": {"method": "Calculated by the harmonic theory of Allen and Feldman, in r²SCAN+rVV10 without spin, by our plane-wave PAW DFT code. That relaxed the cell's atoms again at its volume, to 0.003 eV/Å, and found its force constants by perturbation theory, at 500 eV and Γ. They were interpolated to 4×4×4 wavevectors, with the long-ranged forces of the Born charges. A mode's diffusivity sums its couplings to the others by the heat flux, and we gave that sum's delta function a Gaussian's standard deviation of 1.2 meV, which is four spacings of the lower half of the modes. The modes have Bose–Einstein statistics, and the structure is frozen at every temperature. Anharmonicity, the long free paths of sound waves, any electrons' heat and a film's interfaces are left out.", "known_error": "It usually reads low, and it failed its check on films. For about 55 bulk oxide glasses at room temperature, it gave a median 0.8 of the measured value, and 0.65 to 1.1 for eight in ten. About a quarter of those were measured as diffusivities, which we multiplied by our own heat capacities. For 19 oxide and nitride films the median was 0.8 too, but that range was 0.5 to 1.6, and it predicted the changes between one laboratory's films no better than assuming none. In–Zn and In–Ga–Zn oxides read 0.45 to 0.75, and no oxide of Hf or Zr could be checked. Other temperatures are nearly unchecked, and the cold values can be much lower still, as Si₃N₄'s was at 100 K.", "at_300_k_w_per_m_k": 1.04, "along_x_y_and_z_at_300_k_w_per_m_k": [1.09, 1.03, 1.01], "by_temperature_w_per_m_k": {"100 K": 0.459, "150 K": 0.675, "200 K": 0.838, "250 K": 0.957, "300 K": 1.04, "400 K": 1.15, "500 K": 1.21, "600 K": 1.25}}, "dielectric_response": {"method": "Perturbation theory in r²SCAN+rVV10 by our DFT code, on a shifted 2×2×2 mesh, with the ions' part from the harmonic modes at Γ. One soft mode can dominate that part in a cell.", "known_error": "These weren't themselves checked against measurements. In 356 oxide cells both constants were a median 2% above those of a method in VASP, whose static constant erred by about 25% against measured oxides. That one was 1.6 to 1.8 times too high for five of nine films with much La or Zr, and only 0.4 to 0.6 of the four highest measured constants, those of Nb₂O₅, SrTa₂O₆, LaLuO₃ and a bismuth borate.", "electronic_dielectric_constant": 4.1, "static_dielectric_constant": 20.0, "mean_born_charges_e": {"Al": 2.99, "La": 4.22, "O": -2.35, "Zr": 4.95}}, "run_times": ["r²SCAN+rVV10 relaxation, perturbation theory with a field and Allen–Feldman sums in our DFT code (102 atoms): 614 s on 16 vCPUs (AMD EPYC)."]}